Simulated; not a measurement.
{"formula": "Ba2Pd6GaP", "space_group": "R-3m", "property": "optical response and colour of a metal", "method": {"name": "r²SCAN", "program": "dft", "known_error": "In our tests on 21 metals, its reflectance near 633 nm missed the measured one by 4 percentage points in the median, but by 19 to 28 in copper, TiN and AuAl₂, and in an earlier test by 38 in VN."}, "notes": ["The spectrum is that of independent particles, without local fields or spin–orbit coupling. The free electrons' damping isn't calculated, but taken as 0.1 eV. The transitions between bands are smeared by 0.1 eV, and their lifetimes, which would smooth peaks and dips, are left out.", "A reflectance is a flat surface's at normal incidence, and the colour is that of its mirror reflection in daylight. They and ε are means over polarisations. The film is free-standing and has that mean ε, and the sunlight is AM1.5G. The sphere is far smaller than the wavelength, and a value for a range is a mean over photon energy. The dip is the lowest clear local minimum from 390 to 750 nm, and its place is only rough."], "caution": "Some of these results are doubtful; see the notes after them.", "structure": {"cell": {"a": 6.502, "c": 17.305}, "sites": [["Ba", "6c", 0, 0, 0.2835], ["Pd", "18h", 0.1409, 0.8591, 0.1134], ["Ga", "3a", 0, 0, 0], ["P", "3b", 0, 0, 0.5]], "relaxed_in": "r²SCAN", "starting_structure": "a calculated one from the Alexandria database"}, "values": {"unscreened_plasma_energy_of_free_electrons_eV": null, "polarisation_of_plasmon_and_onset": "none, as they are those of the mean ε", "lowest_plasmon_eV": null, "interband_onset_eV": null, "reflectance_percent": {"450 nm": 51, "550 nm": 48, "633 nm": 48, "650 nm": 48}, "permittivity_at_633_nm": {"ε1": 2.9, "ε2": 16}, "dip_in_reflectance": {"wavelength_nm": 600, "reflectance_percent": 47}, "interband_ε2": {"0.5 eV": 30, "0.75 eV": 39, "1 eV": 34, "1.25 eV": 26, "1.5 eV": 19, "2 eV": 15, "3 eV": 11, "5 eV": 5.0}, "colour_CIELAB": {"L*": 74, "a*": 1, "b*": -3, "C*": 3}, "sunlight_absorbed_by_an_opaque_piece_percent": 48, "daylight_through_a_10_nm_film_percent": 28, "width_of_hyperbolic_range_eV": 0.0, "absorption_of_a_small_sphere_in_water_um2_per_um3": {"400 to 700 nm": 18, "700 to 1350 nm": 5.5}, "mean_interband_ε2_from_800_to_2500_nm": 30}, "ground_state": {"method": "r²SCAN", "program": "dft", "energy_above_hull_meV_per_atom": 3, "magnetic_order": "none"}, "notes_on_the_results": {"notes": ["In this method it is a semimetal, whose few free carriers depend on how the Fermi level is smeared. Their plasma energy comes out about 0.9 eV (1.0 across c and 0.8 along c), which is too rough to count as a value, and the plasmon gets none either.", "Up to 8 eV, the mean ε₂ of the transitions between bands has a local peak of 39 at 0.8 eV. It is already over 1 at 0.3 eV, the lowest energy that is looked at, so no onset is given.", "At 633 nm, depending on the polarisation, it reflects 49% across c and 46% along c, a contrast of 3 points.", "The absorption of a small sphere of it in water has no strong, clear peak between 0.5 and 5 eV, but rises to 65 μm² per μm³ by 5 eV. The sphere's plasmon needs ε₁ near −3.5 and a small ε₂.", "From 1.13 eV to 1.61 eV, ε₁ is negative for one polarisation and positive for another, and that is the widest of several such stretches. But to count as hyperbolic it has to be larger in size than ε₂ in both, and no such range is 0.05 eV wide. Within that stretch it comes nearest at 1.32 eV, where ε is −2.9 + 24i across c and 11 + 18i along c.", "The remaining notes are on the crystal's structure and ground state.", "The ground state's bands, in r²SCAN, touch or overlap only slightly, and that functional can close a real gap."]}, "run_times": {"this_property": ["r²SCAN single point with independent-particle optics (10 atoms, 7×7×7 k-mesh, 176 bands, k·p interpolation between the k-points): 2.4 min on 4 vCPUs (AMD EPYC)."]}}